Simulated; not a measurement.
{"formula": "Hg2ZnO3", "space_group": "Cmc2_1", "property": "surface energy and work function", "of": {"face": "(0 0 1)", "terminations": ["half a plane of O, with Zn at 1.96 Å beneath it as cut", "half a plane of O, with 2 O at 0.30 Å beneath it as cut"]}, "method": {"name": "r²SCAN on a slab", "program": "dft", "known_error": "In our r²SCAN tests, work functions were 0.2 eV too low on average and up to 0.7 (37 faces of 16 crystals), and five elements' mean surface energies within 21% of measurement; compounds' are untested."}, "notes": ["The surface stress is rough: in our test on one face of a metal, it went from 0.8 to 1.9 N/m with the mesh and the thickness.", "The cut leaves half of one plane on each side, and a face that ends in a whole plane can have very different values.", "The cut breaks 9.0 Hg–O (2.26 to 2.36 Å) and 3.0 Zn–O (1.95 to 1.97 Å) bonds per nm², for the two new faces together.", "The slab's two sides differ, so its energy and stress are their means, and any pair of numbers is in the order of the terminations.", "The slab is bare and stoichiometric. A learned potential (PET-OMat) chose its cut and starting positions, from which r²SCAN relaxed it, with its middle held. A reconstruction may have been missed, and no other thickness was tried.", "The values leave out spin–orbit coupling."], "caution": "Some of these results are doubtful; see the notes after them.", "structure": {"cell": {"a": 10.633, "b": 6.261, "c": 5.542}, "sites": [["Hg", "8b", 0.161, 0.1674, 0], ["Zn", "4a", 0, 0.3431, 0.484], ["O", "4a", 0, 0.3736, 0.1298], ["O", "8b", 0.1503, 0.1827, 0.5757]], "relaxed_in": "r²SCAN", "starting_structure": "a calculated one from the Alexandria database", "slab": {"atoms": 48, "thickness_A": 11.1, "surface_cell": {"a": 6.17, "b": 10.79, "gamma": 91.0}}}, "values": {"mean_surface_energy_J_per_m2": 0.59, "work_function_eV": [5.63, 5.6], "mean_tensile_surface_stress_averaged_over_directions_N_per_m": 0.2, "outer_atoms_move_out_from_slab_middle_A": [{"O": -0.59}, {"O": -0.16}]}, "ground_state": {"method": "r²SCAN", "program": "dft", "energy_above_hull_meV_per_atom": 115, "magnetic_order": "none"}, "notes_on_the_results": {"notes": ["Relaxing forms new Hg–O bonds of 1.99 Å in place of severed ones.", "It moves O atoms by up to 1.8 Å, so the values are of a face that has rearranged, and may no longer end as it was cut.", "The slab has a gap of 0.13 eV, at whose middle the Fermi level is taken.", "The remaining notes are on the crystal's structure and ground state.", "The ground state's bands, in r²SCAN, touch or overlap only slightly, and that functional can close a real gap."]}, "run_times": {"this_property": ["The learned potential PET-OMat, first guess at the structure, which DFT may not use (12 atoms): 15 s on 4 vCPUs (Intel Xeon).", "The learned potential PET-OMat, screening and relaxations of candidate slabs, 3 runs (at most 112 atoms): from 89 s (1 face) to 10 min (13 faces) on 16 vCPUs (AMD EPYC), summing to 13 min.", "r²SCAN relaxation in a fixed cell, 4 runs (cell with vacuum): from 35 s (24 atoms, 42 k-points, 7 steps) to 99 s (48 atoms, 24 k-points, 9 steps) on 16 vCPUs (AMD EPYC), summing to 4.7 min.", "r²SCAN single point, 4 runs: from 23 s (12 atoms, 1,170 k-points) to 2.1 min (48 atoms, 54 k-points, cell with vacuum) on 16 vCPUs, summing to 3.6 min.", "r²SCAN single point, 3 runs: from 5.3 min (12 atoms, 1,170 k-points) to 11 min (24 atoms, 648 k-points) on 4 vCPUs (Intel Xeon), summing to 23 min.", "r²SCAN single point with band energies, 3 runs (cell with vacuum): from 42 s (24 atoms, 90 k-points, bands at 22 k-points) to 2.7 min (48 atoms, 54 k-points, bands at 17 k-points) on 16 vCPUs (AMD EPYC), summing to 4.6 min.", "Together these used 8.6 vCPU-hours.", "These runs were for 4 cuts of its faces together."]}}